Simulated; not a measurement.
{"material": "RhGa on AlN(000-1)", "family": "contacts to nitride semiconductors", "design": {"semiconductor": "AlN", "face": "(000-1)", "contact": "RhGa"}, "name": "RhGa on AlN(000-1)", "semiconductor": "AlN", "semiconductor_face": "(000-1)", "contact": "RhGa", "contact_structure": "relaxed from COD 1540930", "contact_space_group": "Pm-3m", "spin": "none, so any magnetic order is left out", "terminating_element": null, "segregated_element": null, "method": "Periodic cells of alternating semiconductor and contact, each with two interfaces and its own orientation of the contact, which takes the strain. The learned potential PET-MAD chose each cell's endings and arrangement. Our DFT code then relaxed all but the semiconductor's middle in r²SCAN (PAW, 480 eV). A barrier joins r²SCAN's Fermi level to the bulk's HSE06 band edges through the electrostatic potential in that middle, with spin–orbit coupling in the valence edge. It is the named face's, and the interface energy is the mean of that face's and the opposite one's. The interface energy is against the bulk semiconductor and the strained contact, whose strain energy is the learned potential's, at the chemical potentials given, which are in the middle of any range that is left free, and against the pure element for any added atoms. That with no reservoir has each cell at the potentials that favour it least, of those that the two crystals allow. A relaxation has settled once its forces are under 0.12 eV/Å and the next step promises under 0.03 eV, or once they are under 0.35 eV/Å and two steps have gained under 0.03 eV.", "check_against_measurements": {"summary": "This method failed its comparison with measurements on such contacts. Against published electron barriers of 13 contacts on GaN and AlN, it was 1.16 eV off (root mean square), though studies of n-type and p-type layers differ by more than that among themselves. Within one study, the difference between two contacts was 1.00 eV off, which is worse than the 0.42 eV of predicting none. AlGaN₂, BN, most compounds and interface energies are unchecked. That comparison came before the search was made to favour stoichiometric faces, and a rerun of most of its cases was still worse than predicting none. The calculated gaps of GaN and AlN are 3.15 and 5.61 eV, against a measured 3.43 (Liu et al., MRS Proceedings) and 6.02 (Physical Review B 82, 075208, 2010). So these values are this method's, and aren't known to be a real contact's.", "properties": {}}, "notes": ["with one cell, the barrier is that of the arrangement found, and another search could give a different one", "on this polar face the barrier is rough, as the potential's slope in the semiconductor's middle is followed in a straight line to the face", "every interface is clean and at 0 K; the search lets the outer 3 to 4 Å of each crystal mix, which for a reactive metal can take up most or all of the contact, as that may be only 11 Å thick", "the search is short and can miss the lowest arrangement, and the barriers have no image lowering or band bending", "the k-mesh is shifted to leave out the zone's centre, so states at a band's very edge aren't sampled; a negative barrier means that the Fermi level lies in the band, and its size is rough", "VASP supplied the band edges' small steps from the k-mesh to the true extrema, and the spin–orbit shift", "in choosing the cells, any more or less N than a stoichiometric face has was priced at whichever end of the semiconductor's range of chemical potentials favours it least", "the search could add or remove outer atoms, so the element that meets the contact needn't be the one that usually ends this face"], "electron_barrier_eV": 2.77, "hole_barrier_eV": 2.84, "hse06_band_gap_eV": 5.61, "interface_energy_J_per_m2": 2.26, "interface_energy_with_no_reservoir_J_per_m2": 2.56, "values_are": "means over the cells", "cells_without_a_result": 0, "barrier_standard_error_eV": 0.27, "barrier_standard_error_is": "from the 0.27 eV by which such a contact's cells usually scatter", "chemical_potentials_against_the_elements_eV": {"Al": -1.63, "N": -1.63, "Rh": -0.73, "Ga": -0.73}, "cells": [{"contact_face": "(111)", "contact_strains_percent": [-3.2, -3.2], "area_angstrom2": 58.5, "formula": "Al63Ga30N63Rh27", "electron_barrier_eV": 2.77, "hole_barrier_eV": 2.84, "interface_energy_J_per_m2": 2.26, "rough_electron_barrier_at_the_opposite_face_eV": 2.07, "k_mesh": [4, 4, 1], "largest_force_eV_per_angstrom": 0.088, "relaxation_settled": true, "thickest_mixed_layer_angstrom": 0.0, "contact_atoms": 57, "contact_atoms_over_3.6_angstrom_from_the_semiconductors": 43, "structure_from_the_learned_potential": {"lattice_angstrom": [[6.212, 5.38, 0.0], [-7.765, 2.69, 0.0], [-4.644, -1.583, 36.522]], "species": ["Ga", "Ga", "Ga", "Ga", "Rh", "Rh", "Rh", "Rh", "Ga", "Ga", "Ga", "Ga", "Rh", "Rh", "Rh", "Al", "Al", "Al", "Al", "Al", "Al", "Al", "N", "N", "N", "N", "N", "N", "N", "Al", "Al", "Al", "Al", "Al", "Al", "Al", "N", "N", "N", "N", "N", "N", "N", "Al", "Al", "Al", "Al", "Al", "Al", "Al", "N", "N", "N", "N", "N", "N", "N", "Al", "Al", "Al", "Al", "Al", "Al", "Al", "N", "N", "N", "N", "N", "N", "N", "Al", "Al", "Al", "Al", "Al", "Al", "Al", "N", "N", "N", "N", "N", "N", "N", "Al", "Al", "Al", "Al", "Al", "Al", "Al", "N", "N", "N", "N", "N", "N", "N", "Al", "Al", "Al", "Al", "Al", "Al", "Al", "N", "N", "N", "N", "N", "N", "N", "Al", "Al", "Al", "Al", "Al", "Al", "Al", "N", "N", "N", "N", "N", "N", "N", "Al", "Al", "Al", "Al", "Al", "Al", "Al", "N", "N", "N", "N", "N", "N", "N", "Ga", "Ga", "Ga", "Ga", "Ga", "Ga", "Rh", "Rh", "Rh", "Rh", "Ga", "Ga", "Ga", "Ga", "Rh", "Rh", "Rh", "Rh", "Ga", "Ga", "Ga", "Ga", "Rh", "Rh", "Rh", "Rh", "Ga", "Ga", "Ga", "Ga", "Rh", "Rh", "Rh", "Rh", "Ga", "Ga", "Ga", "Ga", "Rh", "Rh", "Rh", "Rh"], "cartesian_positions_angstrom": [[-2.376, 1.35, -14.895], [-6.244, 2.69, -14.888], [0.739, 4.05, -14.879], [-3.144, 5.388, -14.709], [-0.041, 1.794, -14.105], [-3.915, 3.15, -13.995], [3.066, 4.483, -13.986], [-0.824, 5.841, -13.985], [2.358, 2.267, -13.01], [-1.646, 3.644, -13.012], [5.381, 4.881, -13.002], [1.51, 6.271, -12.764], [-2.318, 1.349, -12.395], [-6.262, 2.752, -12.386], [0.692, 3.982, -12.377], [-4.68, 2.649, -10.333], [3.09, 5.426, -10.322], [0.042, 5.378, -10.314], [-1.576, 2.654, -10.293], [1.538, 2.72, -10.284], [-7.725, 2.688, -10.275], [-3.106, 5.38, -9.794], [3.095, 3.627, -9.696], [-3.133, 3.558, -9.692], [-1.515, 6.266, -9.684], [-6.19, 3.625, -9.659], [-0.044, 3.576, -9.666], [-1.523, 0.863, -9.653], [1.552, 6.276, -9.621], [3.06, 3.627, -7.732], [-3.117, 3.526, -7.731], [-6.204, 3.597, -7.741], [-0.014, 3.585, -7.744], [-1.497, 6.296, -7.726], [1.553, 6.277, -7.73], [-1.545, 0.887, -7.738], [-3.108, 5.379, -7.297], [1.544, 2.697, -7.175], [-1.554, 2.679, -7.172], [-7.752, 2.694, -7.171], [0.009, 5.368, -7.16], [3.11, 5.391, -7.159], [-4.67, 2.686, -7.158], [-4.664, 2.689, -5.25], [-3.106, 5.379, -5.289], [-1.55, 2.688, -5.256], [0.005, 5.374, -5.251], [0.002, 0.003, -5.255], [1.55, 2.689, -5.257], [3.109, 5.385, -5.251], [-6.213, 3.588, -4.685], [3.113, 3.582, -4.706], [-3.106, 3.595, -4.705], [-1.56, 6.27, -4.707], [-1.551, 0.897, -4.685], [0.0, 3.583, -4.685], [1.553, 6.275, -4.682], [-6.212, 3.586, -2.781], [3.106, 3.586, -2.781], [-3.106, 3.586, -2.781], [-1.553, 6.276, -2.781], [-1.553, 0.897, -2.781], [0.0, 3.586, -2.781], [1.553, 6.276, -2.781], [-4.659, 2.69, -2.193], [-3.106, 5.38, -2.193], [-1.553, 2.69, -2.193], [0.0, 5.38, -2.193], [0.0, 0.0, -2.193], [1.553, 2.69, -2.193], [3.106, 5.38, -2.193], [-4.659, 2.69, -0.294], [-3.106, 5.38, -0.294], [-1.553, 2.69, -0.294], [0.0, 5.38, -0.294], [0.0, 0.0, -0.294], [1.553, 2.69, -0.294], [3.106, 5.38, -0.294], [-6.212, 3.586, 0.294], [3.106, 3.586, 0.294], [-3.106, 3.586, 0.294], [-1.553, 6.276, 0.294], [-1.553, 0.897, 0.294], [0.0, 3.586, 0.294], [1.553, 6.276, 0.294], [-6.212, 3.586, 2.193], [3.106, 3.586, 2.193], [-3.106, 3.586, 2.193], [-1.553, 6.276, 2.193], [-1.553, 0.897, 2.193], [0.0, 3.586, 2.193], [1.553, 6.276, 2.193], [-4.659, 2.69, 2.781], [-3.106, 5.38, 2.781], [-1.553, 2.69, 2.781], [0.0, 5.38, 2.781], [0.0, 0.0, 2.781], [1.553, 2.69, 2.781], [3.106, 5.38, 2.781], [-4.657, 2.689, 4.679], [-3.103, 5.381, 4.677], [-1.552, 2.688, 4.676], [-0.0, 5.379, 4.679], [0.002, 0.002, 4.679], [1.554, 2.688, 4.674], [3.105, 5.38, 4.673], [-6.209, 3.587, 5.282], [3.104, 3.588, 5.271], [-3.103, 3.586, 5.277], [-1.552, 6.28, 5.281], [-1.557, 0.895, 5.28], [0.001, 3.582, 5.278], [1.552, 6.273, 5.281], [3.103, 3.59, 7.158], [-3.097, 3.589, 7.167], [-1.565, 0.898, 7.17], [0.004, 3.573, 7.168], [-1.556, 6.288, 7.173], [1.55, 6.265, 7.172], [-6.201, 3.592, 7.174], [-3.112, 5.387, 7.758], [-0.012, 5.364, 7.774], [-0.002, 0.025, 7.775], [-4.644, 2.68, 7.774], [-1.549, 2.686, 7.785], [3.098, 5.372, 7.792], [1.564, 2.692, 7.792], [-0.038, 5.339, 9.65], [-0.014, 0.062, 9.655], [-4.609, 2.672, 9.651], [-3.134, 5.416, 9.639], [-1.553, 2.677, 9.675], [3.085, 5.339, 9.693], [1.61, 2.695, 9.69], [-1.564, 6.335, 10.179], [-6.156, 3.568, 10.233], [1.499, 6.237, 10.239], [-3.063, 3.628, 10.241], [0.021, 3.527, 10.286], [-1.616, 0.904, 10.298], [3.12, 3.585, 10.337], [-1.826, 6.564, 12.068], [1.181, 6.138, 12.136], [-5.862, 3.533, 12.138], [-2.984, 4.046, 12.183], [0.152, 3.247, 12.235], [-2.031, 0.778, 12.286], [3.471, 3.466, 12.592], [-0.666, 5.084, 13.619], [-3.941, 2.346, 13.629], [0.012, 1.105, 13.67], [-1.587, 2.874, 14.416], [-5.387, 4.39, 14.465], [-2.424, 6.935, 14.488], [1.628, 5.452, 14.563], [-3.112, 4.71, 15.358], [3.869, 6.044, 15.482], [0.759, 3.321, 15.508], [-0.023, 7.383, 15.457], [-0.79, 5.152, 16.262], [3.098, 3.789, 16.256], [-3.911, 2.468, 16.263], [-0.01, 1.091, 16.304], [-5.427, 4.26, 17.209], [-1.597, 2.934, 17.222], [-2.37, 6.918, 17.208], [1.547, 5.584, 17.217], [-3.126, 4.698, 18.095], [0.75, 3.349, 18.091], [-0.021, 7.39, 18.05], [3.867, 6.051, 18.087], [-0.018, 1.106, 18.947], [-3.919, 2.444, 18.973], [3.078, 3.81, 18.981], [-0.783, 5.165, 18.97], [-5.461, 4.252, 19.895], [-1.576, 2.903, 19.885], [-2.348, 6.945, 19.896], [1.531, 5.596, 19.9], [3.892, 6.053, 20.733], [-0.042, 7.421, 20.735], [0.734, 3.321, 20.73], [-3.126, 4.696, 20.715]]}, "structure_relaxed_in_r2scan": {"lattice_angstrom": [[6.212, 5.38, 0.0], [-7.765, 2.69, 0.0], [-4.666, -1.588, 36.524]], "species": ["Ga", "Ga", "Ga", "Ga", "Rh", "Rh", "Rh", "Rh", "Ga", "Ga", "Ga", "Ga", "Rh", "Rh", "Rh", "Al", "Al", "Al", "Al", "Al", "Al", "Al", "N", "N", "N", "N", "N", "N", "N", "Al", "Al", "Al", "Al", "Al", "Al", "Al", "N", "N", "N", "N", "N", "N", "N", "Al", "Al", "Al", "Al", "Al", "Al", "Al", "N", "N", "N", "N", "N", "N", "N", "Al", "Al", "Al", "Al", "Al", "Al", "Al", "N", "N", "N", "N", "N", "N", "N", "Al", "Al", "Al", "Al", "Al", "Al", "Al", "N", "N", "N", "N", "N", "N", "N", "Al", "Al", "Al", "Al", "Al", "Al", "Al", "N", "N", "N", "N", "N", "N", "N", "Al", "Al", "Al", "Al", "Al", "Al", "Al", "N", "N", "N", "N", "N", "N", "N", "Al", "Al", "Al", "Al", "Al", "Al", "Al", "N", "N", "N", "N", "N", "N", "N", "Al", "Al", "Al", "Al", "Al", "Al", "Al", "N", "N", "N", "N", "N", "N", "N", "Ga", "Ga", "Ga", "Ga", "Ga", "Ga", "Rh", "Rh", "Rh", "Rh", "Ga", "Ga", "Ga", "Ga", "Rh", "Rh", "Rh", "Rh", "Ga", "Ga", "Ga", "Ga", "Rh", "Rh", "Rh", "Rh", "Ga", "Ga", "Ga", "Ga", "Rh", "Rh", "Rh", "Rh", "Ga", "Ga", "Ga", "Ga", "Rh", "Rh", "Rh", "Rh"], "cartesian_positions_angstrom": [[-2.378, 1.364, -14.91], [-6.236, 2.689, -14.9], [0.749, 4.064, -14.898], [-3.137, 5.396, -14.682], [-0.033, 1.804, -14.097], [-3.919, 3.16, -13.975], [3.078, 4.502, -13.972], [-0.811, 5.841, -13.967], [2.359, 2.284, -13.035], [-1.637, 3.643, -13.021], [5.402, 4.888, -13.011], [1.515, 6.287, -12.801], [-2.306, 1.35, -12.404], [-6.25, 2.772, -12.393], [0.708, 3.996, -12.387], [-4.696, 2.65, -10.358], [3.097, 5.434, -10.356], [0.047, 5.361, -10.346], [-1.577, 2.644, -10.31], [1.526, 2.733, -10.307], [-7.719, 2.689, -10.302], [-3.105, 5.377, -9.919], [3.105, 3.619, -9.698], [-3.135, 3.566, -9.693], [-1.523, 6.26, -9.688], [-6.198, 3.639, -9.654], [-0.052, 3.568, -9.646], [-1.515, 0.86, -9.644], [1.552, 6.274, -9.628], [3.075, 3.616, -7.761], [-3.118, 3.544, -7.76], [-6.206, 3.598, -7.764], [-0.015, 3.583, -7.76], [-1.512, 6.286, -7.756], [1.552, 6.275, -7.758], [-1.545, 0.886, -7.76], [-3.107, 5.379, -7.241], [1.549, 2.7, -7.166], [-1.561, 2.68, -7.163], [-7.753, 2.688, -7.165], [0.005, 5.372, -7.156], [3.108, 5.386, -7.156], [-4.668, 2.688, -7.157], [-4.662, 2.689, -5.263], [-3.107, 5.379, -5.289], [-1.555, 2.688, -5.264], [0.001, 5.377, -5.262], [0.002, -0.0, -5.266], [1.552, 2.691, -5.266], [3.106, 5.382, -5.262], [-6.213, 3.588, -4.681], [3.11, 3.584, -4.691], [-3.107, 3.592, -4.691], [-1.558, 6.273, -4.691], [-1.551, 0.896, -4.681], [-0.001, 3.584, -4.681], [1.552, 6.276, -4.678], [-6.212, 3.586, -2.781], [3.106, 3.586, -2.781], [-3.106, 3.586, -2.781], [-1.553, 6.276, -2.781], [-1.553, 0.897, -2.781], [0.0, 3.586, -2.781], [1.553, 6.276, -2.781], [-4.659, 2.69, -2.193], [-3.106, 5.38, -2.193], [-1.553, 2.69, -2.193], [0.0, 5.38, -2.193], [0.0, 0.0, -2.193], [1.553, 2.69, -2.193], [3.106, 5.38, -2.193], [-4.659, 2.69, -0.294], [-3.106, 5.38, -0.294], [-1.553, 2.69, -0.294], [0.0, 5.38, -0.294], [0.0, 0.0, -0.294], [1.553, 2.69, -0.294], [3.106, 5.38, -0.294], [-6.212, 3.586, 0.294], [3.106, 3.586, 0.294], [-3.106, 3.586, 0.294], [-1.553, 6.276, 0.294], [-1.553, 0.897, 0.294], [0.0, 3.586, 0.294], [1.553, 6.276, 0.294], [-6.212, 3.586, 2.193], [3.106, 3.586, 2.193], [-3.106, 3.586, 2.193], [-1.553, 6.276, 2.193], [-1.553, 0.897, 2.193], [0.0, 3.586, 2.193], [1.553, 6.276, 2.193], [-4.659, 2.69, 2.781], [-3.106, 5.38, 2.781], [-1.553, 2.69, 2.781], [0.0, 5.38, 2.781], [0.0, 0.0, 2.781], [1.553, 2.69, 2.781], [3.106, 5.38, 2.781], [-4.655, 2.688, 4.686], [-3.102, 5.381, 4.685], [-1.551, 2.689, 4.683], [-0.0, 5.378, 4.686], [0.002, 0.003, 4.686], [1.556, 2.688, 4.681], [3.105, 5.38, 4.681], [-6.205, 3.586, 5.272], [3.107, 3.588, 5.261], [-3.101, 3.587, 5.268], [-1.55, 6.281, 5.273], [-1.556, 0.896, 5.269], [0.003, 3.582, 5.268], [1.552, 6.273, 5.274], [3.108, 3.59, 7.16], [-3.093, 3.59, 7.172], [-1.561, 0.897, 7.174], [0.007, 3.574, 7.17], [-1.555, 6.289, 7.18], [1.552, 6.262, 7.18], [-6.195, 3.589, 7.178], [-3.11, 5.388, 7.74], [-0.013, 5.364, 7.756], [0.003, 0.026, 7.754], [-4.637, 2.678, 7.755], [-1.545, 2.686, 7.761], [3.102, 5.37, 7.77], [1.569, 2.691, 7.76], [-0.039, 5.342, 9.656], [-0.008, 0.064, 9.656], [-4.602, 2.67, 9.656], [-3.125, 5.413, 9.646], [-1.547, 2.672, 9.67], [3.086, 5.338, 9.694], [1.605, 2.69, 9.673], [-1.564, 6.34, 10.155], [-6.147, 3.572, 10.197], [1.504, 6.236, 10.215], [-3.051, 3.627, 10.212], [0.027, 3.528, 10.252], [-1.615, 0.9, 10.264], [3.12, 3.574, 10.292], [-1.829, 6.607, 12.066], [1.158, 6.161, 12.132], [-5.826, 3.603, 12.126], [-2.927, 4.013, 12.186], [0.139, 3.234, 12.229], [-2.034, 0.785, 12.298], [3.471, 3.376, 12.525], [-0.691, 5.089, 13.573], [-3.937, 2.327, 13.61], [0.022, 1.072, 13.629], [-1.571, 2.859, 14.43], [-5.407, 4.396, 14.487], [-2.464, 6.943, 14.498], [1.605, 5.457, 14.588], [-3.113, 4.696, 15.347], [3.864, 6.071, 15.518], [0.722, 3.33, 15.535], [-0.037, 7.378, 15.448], [-0.809, 5.153, 16.26], [3.076, 3.794, 16.234], [-3.929, 2.473, 16.263], [-0.022, 1.097, 16.294], [-5.436, 4.262, 17.202], [-1.62, 2.943, 17.242], [-2.39, 6.915, 17.201], [1.53, 5.595, 17.227], [-3.145, 4.705, 18.093], [0.734, 3.355, 18.098], [-0.038, 7.393, 18.054], [3.849, 6.055, 18.101], [-0.03, 1.107, 18.926], [-3.94, 2.448, 18.979], [3.059, 3.815, 18.985], [-0.799, 5.173, 18.967], [-5.483, 4.254, 19.904], [-1.588, 2.905, 19.89], [-2.363, 6.955, 19.904], [1.515, 5.602, 19.912], [3.886, 6.062, 20.748], [-0.067, 7.43, 20.748], [0.716, 3.319, 20.743], [-3.144, 4.701, 20.705]]}}], "notes_on_the_results": {"notes": ["the search could add or remove atoms at the chemical potentials given, as if from a reservoir, and the interface energy includes what that gained; had the two crystals been their only source, with pure elements left over, the same cells would give 2.56 J/m², or less if those elements reacted in turn"]}, "run_times": ["structure search with the learned potential PET-MAD (183 atoms): 616 s on 16 vCPUs (Intel Xeon).", "r²SCAN relaxation in our DFT code (183 atoms): 165 s on 16 vCPUs (AMD EPYC).", "r²SCAN single point in our DFT code (183 atoms): 644 s on 16 vCPUs (AMD EPYC)."]}